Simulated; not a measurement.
{"formula": "Cs6Au5I", "space_group": "C2/m", "property": "electric field gradients and quadrupole couplings", "method": {"name": "r²SCAN", "program": "dft", "known_error": "These runs use's own PAW data, which differ from the ground state's."}, "notes": ["The gradients are for atoms at rest. Vzz is the tensor's principal value of largest size. A coupling is the size of eQVzz/h, for the isotope's tabulated quadrupole moment Q (Stone, IAEA, INDC(NDS)-0833, 2021). A site's number counts its element's sites in the structure's order.", "Spin–orbit coupling is left out, which can move the gradients at and beside Au and I. In our tests it moved some heavy elements' by next to nothing, and Bi's in Bi₂Se₃ by over half.", "The remaining notes are on the crystal's structure and ground state.", "In an intermetallic compound, boride, carbide or silicide of a transition metal, the gap in r²SCAN can be too wide as well as too narrow."], "caution": "Some of these results are doubtful; see the notes after them.", "values": {"sites": {"Cs1": {"Vzz_1e21_V_per_m2": -1.91, "asymmetry": 0.35, "isotope": "133Cs", "quadrupole_coupling_size_MHz": 0.158, "highest_NQR_line_MHz": 0.034}, "Cs2": {"Vzz_1e21_V_per_m2": -1.89, "asymmetry": 0.23, "isotope": "133Cs", "quadrupole_coupling_size_MHz": 0.157, "highest_NQR_line_MHz": 0.033}, "Au1": {"Vzz_1e21_V_per_m2": -0.93, "asymmetry": 0.39, "Vzz_axis": "at 82° to its shortest bond (to Cs)", "isotope": "197Au", "quadrupole_coupling_size_MHz": 12.3, "highest_NQR_line_MHz": 6.31}, "Au2": {"Vzz_1e21_V_per_m2": 0.53, "asymmetry": 0.94, "Vzz_axis": "at 55° to its shortest bond (to Cs)", "isotope": "197Au", "quadrupole_coupling_size_MHz": 7.01, "highest_NQR_line_MHz": 3.99}, "Au3": {"Vzz_1e21_V_per_m2": 0.68, "asymmetry": 0.02, "Vzz_axis": "at 55° to its shortest bond (to Cs)", "isotope": "197Au", "quadrupole_coupling_size_MHz": 8.97, "highest_NQR_line_MHz": 4.48}, "I": {"Vzz_1e21_V_per_m2": -0.36, "asymmetry": 0.11, "isotope": "127I", "quadrupole_coupling_size_MHz": 5.94, "highest_NQR_line_MHz": 1.78}}}, "structure": {"cell": {"a": 9.027, "b": 15.632, "c": 9.03, "beta": 109.52}, "sites": [["Cs", "4i", 0.2402, 0, 0.7545], ["Cs", "8j", 0.2422, 0.1723, 0.2437], ["Au", "2a", 0, 0, 0], ["Au", "4g", 0, 0.3378, 0], ["Au", "4h", 0, 0.1674, 0.5], ["I", "2d", 0, 0.5, 0.5]], "relaxed_in": "r²SCAN", "starting_structure": "a calculated one from the Alexandria database"}, "ground_state": {"method": "r²SCAN", "program": "dft", "energy_above_hull_meV_per_atom": 59, "magnetic_order": "none"}, "notes_on_the_results": {"notes": ["By Löwdin's projections in the DFT code, Au1's d orbitals hold 9.85 electrons, and dxy + dx²−y² − (dxz + dyz)/2 − dz² is −0.01, with z along the axis of Vzz; Au2's d orbitals hold 9.85 electrons, and dxy + dx²−y² − (dxz + dyz)/2 − dz² is 0.00, with z along the axis of Vzz; Au3's d orbitals hold 9.85 electrons, and dxy + dx²−y² − (dxz + dyz)/2 − dz² is 0.00, with z along the axis of Vzz. These counts move charge from anions to cations, so they compare only between sites with like neighbours, and to about 0.03 electron. A positive imbalance makes Vzz more positive, but uneven p orbitals, which aren't counted, often outweigh it.", "The gradient at Au1, Au2 and Au3 is less sure than the known error says. Those of linear gold(I) were 11 to 38% too small, and those of square-planar gold(III) up to 1.9 mm/s off, most of all where the measured one is near zero.", "Where the asymmetry is near 1, Vzz's sign and axis say little."]}, "run_times": {"this_property": ["r²SCAN single point with electric field gradients (12 atoms, 4×4×4 k-mesh): 43 s on 4 vCPUs (Intel Xeon).", "r²SCAN single point (12 atoms, 4×4×4 k-mesh): 39 s on 4 vCPUs (Intel Xeon).", "Together these used 5.5 vCPU-minutes."]}}